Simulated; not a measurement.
{"formula": "Y2Ir3PtAl4", "space_group": "P-4m2", "property": "plasma frequency and Fermi velocity", "method": {"name": "r²SCAN", "program": "The DFT code and BoltzTraP2 26.3.1", "known_error": "In our tests on 28 metals, its plasma frequencies missed the measured ones by 13% in the median and were mostly too high, most of all in the magnets Fe and FeSn, at 1.7 and 2.6 times the measured."}, "notes": ["BoltzTraP2 interpolated the bands from 126 irreducible k-points. The sums over the Fermi surface are at 300 K, without spin–orbit coupling. The plasma frequency is Drude's, unscreened. All electrons are taken to have one mean free path λ, which isn't calculated. Correlations that make electrons heavier are left out."], "structure": {"cell": {"a": 4.147, "c": 10.38}, "sites": [["Y", "2g", 0, 0.5, 0.2462], ["Ir", "1a", 0, 0, 0], ["Ir", "2g", 0, 0.5, 0.6363], ["Pt", "1b", 0.5, 0.5, 0], ["Al", "1c", 0.5, 0.5, 0.5], ["Al", "1d", 0, 0, 0.5], ["Al", "2g", 0, 0.5, 0.8728]], "relaxed_in": "r²SCAN", "starting_structure": "a calculated one from the Alexandria database"}, "values": {"plasma_frequency_eV": 4.28, "rms_fermi_velocity_1e5_m_per_s": 5.34, "resistivity_times_mean_free_path_1e-16_ohm_m2": 14.8, "lowest_plasma_frequency_eV": 3.84, "highest_plasma_frequency_eV": 4.49, "resistivity_times_mean_free_path_along_best_axis_1e-16_ohm_m2": 12.7, "resistivity_times_mean_free_path_along_worst_axis_1e-16_ohm_m2": 21.8}, "ground_state": {"method": "r²SCAN", "program": "dft", "energy_above_hull_meV_per_atom": 56, "magnetic_order": "none"}, "notes_on_the_results": {"notes": ["The plasma frequency is 4.49 eV in the ab plane and 3.84 along c, with a root mean square of 4.28. On their own k-mesh, these sums have 0.44 states per eV and atom at the Fermi level.", "The resistivity times λ is 12.7 × 10⁻¹⁶ Ω m² in the ab plane and 21.8 along c, with a harmonic mean of 14.8."]}, "run_times": {"this_property": ["r²SCAN single point with band energies (10 atoms, 256 k-points, bands at 50 k-points): 20 s on 4 vCPUs (AMD EPYC).", "r²SCAN single point with band energies, 2 runs (10 atoms, 256 k-points): 10 s (bands at 126 k-points) and 18 s (bands at 320 k-points) on 16 vCPUs (AMD EPYC).", "BoltzTraP2, band interpolation and Boltzmann transport, 2 runs (10 atoms, 9 bands): 6 s (50 irreducible k-points) and 7 s (126 irreducible k-points) on 4 vCPUs (AMD EPYC).", "Together these used 9.7 vCPU-minutes."]}}